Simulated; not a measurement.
{"formula": "Fe3Ge", "space_group": "P6_3/mmc", "property": "optical response and colour of a metal", "method": {"name": "r²SCAN", "program": "dft", "known_error": "In our tests on 21 metals, its reflectance near 633 nm missed the measured one by 4 percentage points in the median, but by 19 to 28 in copper, TiN and AuAl₂, and in an earlier test by 38 in VN."}, "notes": ["The spectrum is that of independent particles, without local fields or spin–orbit coupling. The free electrons' damping isn't calculated, but taken as 0.1 eV. The transitions between bands are smeared by 0.1 eV, and their lifetimes, which would smooth peaks and dips, are left out.", "A reflectance is a flat surface's at normal incidence, and the colour is that of its mirror reflection in daylight. They and ε are means over polarisations. The film is free-standing and has that mean ε, and the sunlight is AM1.5G. The sphere is far smaller than the wavelength, and a value for a range is a mean over photon energy.", "These are the figures of the magnetic order that is given, and can change much with that order. The plasma energy and colour can be far off if the moments are false.", "The lowest plasmon is taken as the first energy at which ε₁ rises through zero with an ε₂ under 2, or under 5 if that zero is sharp. The strongest peak of energy loss can lie far higher. Over 8 eV ε₁ often grazes zero, so the plasmon can be many eV wide, and another zero could have counted. Its energy hasn't been tested against measurement.", "The remaining notes are on the crystal's structure and ground state.", "A real form can lie above another if it is made at high pressure or temperature. DFT can also misrank two forms, as r²SCAN puts rutile above anatase, and hcp Co above bcc.", "r²SCAN puts the magnetic metals Cr, Fe and Co too low in energy beside many of their compounds, so one that has been made can seem unstable, most of all where that element is among its competing phases.", "r²SCAN can give a metal moments that are too large, or that the real one lacks, and can choose the wrong order."], "structure": {"cell": {"a": 5.175, "c": 4.231}, "sites": [["Fe", "6h", 0.8392, 0.6784, 0.25], ["Ge", "2c", "1/3", "2/3", 0.25]], "relaxed_in": "r²SCAN", "starting_structure": "a measured one from the Crystallography Open Database"}, "values": {"unscreened_plasma_energy_of_free_electrons_eV": 4.96, "least_unscreened_plasma_energy_over_polarisations_eV": 4.61, "polarisation_of_plasmon_and_onset": "along c", "lowest_plasmon_eV": 18.62, "interband_onset_eV": null, "reflectance_percent": {"450 nm": 53, "550 nm": 54, "633 nm": 55, "650 nm": 55}, "permittivity_at_633_nm": {"ε1": 0.53, "ε2": 22}, "interband_ε2": {"0.5 eV": 73, "0.75 eV": 40, "1 eV": 32, "1.25 eV": 19, "1.5 eV": 19, "2 eV": 21, "3 eV": 14, "5 eV": 8.4}, "colour_CIELAB": {"L*": 79, "a*": -1, "b*": 1, "C*": 1}, "sunlight_absorbed_by_an_opaque_piece_percent": 40, "daylight_through_a_10_nm_film_percent": 21, "width_of_hyperbolic_range_eV": 0.0, "absorption_of_a_small_sphere_in_water_um2_per_um3": {"400 to 700 nm": 15, "700 to 1350 nm": 6.0}, "mean_interband_ε2_from_800_to_2500_nm": 33}, "ground_state": {"method": "r²SCAN", "program": "dft", "energy_above_hull_meV_per_atom": 37, "magnetic_order": "ferromagnetic"}, "notes_on_the_results": {"notes": ["The free electrons' plasma energy is 4.96 eV (4.6 across c and 5.6 along c). The plasmon is given for light polarised along c, where the crystal conducts best. That polarisation's ε₁ first rises through zero at 4.12 eV, but with an ε₂ of 7.1 that is too damped to count as a plasmon. The lowest zero that is sharp, or has little loss, is the plasmon at 18.62 eV.", "Up to 8 eV, the mean ε₂ of the transitions between bands has a local peak of 9.5 at 6.6 eV. For light polarised along c, the ε₂ of the transitions between bands is already over 1 at 0.3 eV, the lowest energy that is looked at, so no onset is given. A clear window, in which it stays under 1 just above the plasmon, is looked for only where the plasmon lies under 5 eV.", "At 633 nm, by axis, ε is 2.2 + 23i across c and −2.7 + 19i along c.", "The absorption of a small sphere of it in water has no strong, clear peak between 0.5 and 5 eV, but rises to 55 μm² per μm³ by 5 eV. The sphere's plasmon needs ε₁ near −3.5 and a small ε₂.", "From 1.47 eV to 2.28 eV, ε₁ is negative for one polarisation and positive for another, and that is the widest of several such stretches. But to count as hyperbolic it has to be larger in size than ε₂ in both, and no such range is 0.05 eV wide. Within that stretch it comes nearest at 1.64 eV, where ε is 2.9 + 21i across c and −2.8 + 20i along c.", "The remaining notes are on the crystal's structure and ground state.", "The crystal lies 37 meV per atom above another structure of this formula, one from the Materials Project in space group Pm-3m."]}, "run_times": {"this_property": ["r²SCAN single point with independent-particle optics (8 atoms, 1,200 k-points, 62 empty bands, spin-polarised): 63 min on 4 vCPUs (Intel Xeon)."]}}